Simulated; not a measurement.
{"formula": "La5Cu4Zn", "space_group": "P4/mmm", "property": "electric field gradients and quadrupole couplings", "method": {"name": "r²SCAN", "program": "dft", "known_error": "In our tests on 74 crystals, 83 quadrupole couplings of various elements lay typically 10% from the measured ones, and within 25% four times in five, though small ones can be far off."}, "caution": "Some of these results are doubtful; see the notes after them.", "structure": {"cell": {"a": 3.667, "c": 18.365}, "sites": [["La", "1a", 0, 0, 0], ["La", "2g", 0, 0, 0.1977], ["La", "2g", 0, 0, 0.3947], ["Cu", "2h", 0.5, 0.5, 0.0983], ["Cu", "2h", 0.5, 0.5, 0.2966], ["Zn", "1d", 0.5, 0.5, 0.5]], "relaxed_in": "r²SCAN", "starting_structure": "a calculated one from the Alexandria database"}, "values": {"sites": null}, "ground_state": {"method": "r²SCAN", "program": "dft", "energy_above_hull_meV_per_atom": 45, "magnetic_order": "none"}, "notes_on_the_results": {"notes": ["The gradients are for atoms at rest. Vzz is the tensor's principal value of largest size, in 10²¹ V/m², and η its asymmetry. C_Q is the size of eQVzz/h, for ⁶³Cu, which has spin 3/2 and Q = −220 mb (Stone, IAEA, INDC(NDS)-0833, 2021). A site's number counts its element's sites in the structure's order. None is given as a value, since a gradient at Cu didn't settle.", "At Cu1, Vzz = −0.034 along c and η = 0, so ⁶³Cu has C_Q = 0.183 MHz and its NQR line at 0.092 MHz. A coarser mesh of k-points changes it by 108%.", "The gradient at Cu2 didn't settle, since its Vzz of about −0.04 changes by 0.05 on a coarser mesh of k-points.", "By Löwdin's projections, Cu1's d orbitals hold 9.70 electrons, and dxy + dx²−y² − (dxz + dyz)/2 − dz² is 0.00, with z along the axis of Vzz. These counts move charge from anions to cations, so they compare only between sites with like neighbours, and to about 0.03 electron. A positive imbalance makes Vzz more positive, but uneven p orbitals, which aren't counted, often outweigh it.", "Vzz at other sites: La1 +1.14, La2 +0.52, La3 −0.78, Zn −0.13. Vzz at Zn is unsure, since it changes much with the k-points.", "At another element's site that isn't called unsure, a coarser mesh of k-points may change the gradient by up to a quarter, or by 0.04 × 10²¹ V/m² where it is small."]}, "run_times": {"this_property": ["r²SCAN single point with electric field gradients, 2 runs (10 atoms): 15 s (864 k-points) and 28 s (1,536 k-points) on 16 vCPUs (AMD EPYC).", "r²SCAN single point (10 atoms, 392 k-points): 45 s on 4 vCPUs (AMD EPYC).", "Together these used 14 vCPU-minutes."]}}